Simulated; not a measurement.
{"formula": "Cu2TeS", "space_group": "R3m", "property": "electric field gradients and quadrupole couplings", "method": {"name": "r²SCAN", "program": "our DFT code", "known_error": "In our tests on 74 crystals, 83 quadrupole couplings of various elements lay typically 10% from the measured ones, and within 25% four times in five, though small ones can be far off."}, "notes": ["The gradients are for atoms at rest. Vzz is the tensor's principal value of largest size. A coupling is the size of eQVzz/h, for the isotope's tabulated quadrupole moment Q (Stone, IAEA, INDC(NDS)-0833, 2021). A site's number counts its element's sites in the structure's order.", "Spin–orbit coupling is left out, which can move the gradients at and beside Te. In our tests it moved some heavy elements' by next to nothing, and Bi's in Bi₂Se₃ by over half."], "caution": "Some of these results are doubtful; see the notes after them.", "structure": {"cell": {"a": 3.809, "c": 19.74}, "sites": [["Cu", "3a", 0, 0, 0], ["Cu", "3a", 0, 0, 0.4721], ["Te", "3a", 0, 0, 0.6038], ["S", "3a", 0, 0, 0.1112]], "relaxed_in": "r²SCAN", "starting_structure": "a calculated one from the Alexandria database"}, "values": {"sites": {"Cu1": {"Vzz_1e21_V_per_m2": -3.73, "asymmetry": 0.0, "Vzz_axis": "along c (towards a neighbouring S)", "isotope": "63Cu", "quadrupole_coupling_size_MHz": 19.8, "highest_NQR_line_MHz": 9.92}, "Cu2": {"Vzz_1e21_V_per_m2": 2.54, "asymmetry": 0.0, "Vzz_axis": "along c", "isotope": "63Cu", "quadrupole_coupling_size_MHz": 13.5, "highest_NQR_line_MHz": 6.75}, "Te": {"Vzz_1e21_V_per_m2": -18.7, "asymmetry": 0.0}, "S": {"Vzz_1e21_V_per_m2": -0.13, "asymmetry": 0.0, "isotope": "33S", "quadrupole_coupling_size_MHz": 0.225, "highest_NQR_line_MHz": 0.112}}}, "ground_state": {"method": "r²SCAN", "program": "our DFT code", "energy_above_hull_meV_per_atom": 39, "magnetic_order": "none"}, "repeats": [{"of": "a calculation of field gradients", "report": ["Electric field gradients at Cu, by VASP in r²SCAN, for the crystal at rest. Vzz is the tensor's principal value of largest size, in 10²¹ V/m², and η its asymmetry. C_Q is the size of eQVzz/h, for ⁶³Cu, which has spin 3/2 and Q = −220 mb. Every atom is held where it was in our DFT code's calculation of the field gradients.", "Cu1: Vzz = −3.83 along c (towards a neighbouring S) and η = 0, so ⁶³Cu has C_Q = 20.4 MHz and its NQR line at 10.2 MHz.", "Cu2: Vzz = +2.57 along c and η = 0, so ⁶³Cu has C_Q = 13.7 MHz and its NQR line at 6.84 MHz.", "Of these sites Cu1 counts, since its gradient is the largest.", "Vzz at other sites: Te −18.4, S −0.15.", "Spin–orbit coupling is left out, which can move the gradients at and beside Te.", "In our tests in r²SCAN, gradients of over 10²¹ V/m² differed between the two codes by 2.5% in the median, and by 14% or more at one site in ten.", "The number of sites follows from the structure, which the repeat holds, so it isn't checked."]}], "notes_on_the_results": {"notes": ["By Löwdin's projections, Cu1's d orbitals hold 9.66 electrons, and dxy + dx²−y² − (dxz + dyz)/2 − dz² is +0.05, with z along the axis of Vzz; Cu2's d orbitals hold 9.64 electrons, and dxy + dx²−y² − (dxz + dyz)/2 − dz² is −0.04, with z along the axis of Vzz. These counts move charge from anions to cations, so they compare only between sites with like neighbours, and to about 0.03 electron. A positive imbalance makes Vzz more positive, but uneven p orbitals, which aren't counted, often outweigh it.", "At Te and S, a coarser mesh of k-points may change the gradient by up to a quarter, or by 0.04 × 10²¹ V/m² where it is small.", "The remaining notes are on the crystal's structure and ground state.", "Another structure of this formula, one from Alexandria in space group P-4m2, lies 38 meV per atom below the crystal."]}, "run_times": {"this_property": ["Our DFT code, r²SCAN single point with electric field gradients, 2 runs (4 atoms): 13 s (5,324 k-points) and 39 s (13,500 k-points) on 16 vCPUs (Intel Xeon).", "Our DFT code, r²SCAN single point (4 atoms, 2,916 k-points): 37 s on 4 vCPUs (Intel Xeon).", "Together these used 16 vCPU-minutes."]}}